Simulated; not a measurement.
{"formula": "NaPbB5O9", "space_group": "P2_1/c", "property": "point defect", "of": {"defect": "Bi on Pb's site"}, "method": {"name": "r²SCAN supercell at one k-point, searched from several starting structures in PBEsol, corrected for its size, and set against HSE06's band edges", "program": "VASP 6.6.1, with our DFT code for the band edges and the permittivity, and pydefect 0.10.1 for the correction"}, "notes": ["Charges from +1 to −3 were calculated, in a supercell of 128 atoms whose images lie 9.4 Å apart. There, at one mean-value k-point, away from Γ, VASP relaxed 20 defect structures with PBEsol, and then, with r²SCAN, the best at each charge that the defect held. A relaxation stops, often at its first step in the second functional, once it is predicted to gain under 4 meV more in the first or 8 meV in the second, and that gain is counted. One that runs out of steps may have up to 50 meV left. The size correction (after Kumagai and Oba) uses a static permittivity of 6.2 to 10.6 by axis.", "Spin–orbit coupling is left out, and could move a level in the 6p shell of Bi by half an eV or more, though hardly one in its 6s shell.", "The remaining notes are on the crystal's structure and ground state.", "The gap in r²SCAN is typically 20 to 30% too narrow, by our tests.", "With spin–orbit coupling a gap in r²SCAN is usually too narrow, so it needn't be nearer the real one than the gap without."], "caution": "Some of these results are doubtful; see the notes after them.", "values": {"host_band_gap_eV": 5.95, "stable_charges": [1, 0, -1], "further_charges_may_be_stable": true, "transition_levels": [{"charges": "+1/0", "above_valence_band_eV": 3.97, "below_conduction_band_eV": 1.98}, {"charges": "0/-1", "above_valence_band_eV": 4.79, "below_conduction_band_eV": 1.16}], "formation_energy_with_fermi_level_at_valence_band_top_eV": {"+1": -2.45, "0": 1.52, "-1": 6.31}, "formation_energy_with_fermi_level_in_mid_gap_eV": 0.52, "growth_for_these_energies": {"favours_the_defect": "most", "chemical_potentials_from_elements_at_0_K_eV": {"Bi": 0.0, "Pb": -0.73}, "in_equilibrium_with": ["elemental Bi", "solid Na₃B₇O₁₂ from the Materials Project", "solid BiB₃O₆ from the Materials Project", "solid Na₂B₈O₁₃ from the Materials Project"]}, "unpaired_electrons": {"+1": 0, "0": 1, "-1": 0}, "capture_of_a_carrier": {"charge_before": 0, "captures": "hole", "zero_phonon_line_eV": 3.97, "relaxation_energy_eV": 1.4, "mean_phonon_energy_meV": 69, "huang_rhys_factor": null, "classical_barrier_to_nonradiative_capture_eV": 1.17, "emission_peak_if_radiative_eV": 2.57, "emission_width_at_300_K_eV": 0.78}}, "structure": {"cell": {"a": 6.525, "b": 13.067, "c": 8.594, "beta": 104.74}, "sites": [["Na", "4e", 0.0351, 0.0886, 0.3704], ["Pb", "4e", 0.4107, 0.7112, 0.4442], ["B", "4e", 0.0449, 0.1516, 0.8535], ["B", "4e", 0.0806, 0.2455, 0.1178], ["B", "4e", 0.2934, 0.5516, 0.7538], ["B", "4e", 0.3349, 0.1129, 0.7257], ["B", "4e", 0.4105, 0.562, 0.1314], ["O", "4e", 0.0044, 0.6733, 0.4933], ["O", "4e", 0.0107, 0.7436, 0.7556], ["O", "4e", 0.0828, 0.5636, 0.7211], ["O", "4e", 0.2463, 0.1934, 0.6024], ["O", "4e", 0.267, 0.1287, 0.8706], ["O", "4e", 0.2722, 0.0139, 0.6492], ["O", "4e", 0.3334, 0.6526, 0.0731], ["O", "4e", 0.3715, 0.0426, 0.3181], ["O", "4e", 0.4309, 0.6264, 0.7312]], "relaxed_in": "r²SCAN", "starting_structure": "a measured one from the Crystallography Open Database"}, "ground_state": {"method": "r²SCAN", "program": "our DFT code", "energy_above_hull_meV_per_atom": 0, "magnetic_order": "none"}, "notes_on_the_results": {"notes": ["Aligned by the mean electrostatic potential, HSE06's valence-band top lies 0.61 eV below r²SCAN's, and its conduction-band bottom 0.26 eV above r²SCAN's, whose gap is 5.08 eV with the supercell's settings. These values leave out spin–orbit coupling, which narrows the ground state's gap by 0.43 eV. Unless it is said below, a deep level stays put while those edges move, so its depth changes by that edge's shift.", "At a charge of +1, it has 4 O at 2.12 to 2.67 Å, where Pb had 4 O at 2.22 to 2.68 Å. At a charge of 0, with one unpaired electron and 80% of the atoms' spin on one Bi, it has 4 O at 2.24 to 2.78 Å, where Pb had 5 O at 2.22 to 2.76 Å (of which 1 O is now 2.92 Å away). At a charge of −1, it has 7 O at 2.51 to 3.06 Å and 1 B at 2.71 Å, where Pb had 6 O at 2.22 to 2.83 Å, and lies 0.4 Å off the site, and one O atom has moved 0.8 Å away from the defect's site. At a charge of −3, it has 2 O at 2.32 to 2.65 Å and 1 B at 2.54 Å, where Pb had 4 O at 2.22 to 2.68 Å (of which 3 O are now 2.96 to 4.39 Å away), and lies 2.3 Å off the site.", "At a charge of 0 the defect can capture a hole from the valence-band top, which frees 3.97 eV. The atoms then move, by 5.3 amu^½ Å in mass-weighted distance, and give 1.40 eV to phonons, so the emission peaks at 2.57 eV. Of that relaxation, 0.41 eV is the correction for the cell's size, mostly for the ions' polarisation beyond it. The motion and its forces are only those within the cell. By the forces that set off that motion, the phonons' mean energy is 69 meV, and so the Huang–Rhys factor is 20. That makes the band 0.73 eV wide at half its height in the cold, and 0.78 eV at 300 K. The two states' parabolas cross 1.2 eV up, which is the classical barrier to capture without light. Any error in HSE06's gap passes into these energies. Stiff modes rule the phonons' mean energy, and far softer ones the atoms' motion, so that Huang–Rhys factor can't be trusted. The hole is taken from its band's edge, though by this method it first traps itself in this crystal, by 1.08 eV, which would lower the zero-phonon line by as much. In our tests in GaN, this method's emission peaks were 0.15 to 0.9 eV too low.", "At a charge of −3, but for the move of the conduction-band bottom to HSE06's, electrons are bound hardly more deeply than in the perfect crystal, if at all, and may lie on the host. So that charge isn't counted. Whether a charge more negative than −1 is stable isn't known, since that turns on an energy that this method can't give.", "These numbers aren't settled, and are only for information. With the Fermi level at the valence-band top, the formation energy came out at 11.14 eV at a charge of −2 and 15.89 eV at −3. Counted from the valence-band top, the runs put the level (−1/−3) at 4.79 eV.", "O₂ is taken as no richer than at 1000 K and 1 bar, and all else is at 0 K. With the Fermi level less than 2.45 eV above the valence-band top its energy is below zero, so it would form until it had pushed the Fermi level back.", "No charge more positive than +1 was calculated, so this Bi was never pentavalent, and a level may be missing low in the gap. At a charge of −3 it has moved so far that it is really an interstitial beside a vacancy. Only the nearest neighbours are listed, so longer bonds may be left out. In such a compound of Pb, HSE06's gap may be too wide as well as too narrow, and the levels' depths err with it. The edges' error also passes into the formation energies of charged states, and of those with a shallow or localised carrier.", "The remaining notes are on the crystal's structure and ground state.", "The ground state's band edges weren't searched for again with spin–orbit coupling, so its gap with that may be too wide."], "on_the_method": {"known_error": "Twenty donors' levels were 0.15 eV from measured ones on average, but the seven deeper than 0.1 eV were 0.4 off and the worst 1.4; formation energies were 0.5 eV off for Schottky and Frenkel pairs, nearly all in halides, and a like calculation of neutral oxygen vacancies was 0.8 eV off."}}, "run_times": {"this_property": ["Our DFT code, r²SCAN single point (64 atoms, 20 k-points): 11 s on 16 vCPUs (AMD EPYC).", "Our DFT code, HSE06 single point with band energies (64 atoms, 8 k-points, bands at 1 k-point): 4.0 min on 32 vCPUs (AMD EPYC).", "Our DFT code, r²SCAN single point with band energies (64 atoms, 45 k-points, bands at 4 k-points): 17 s on 16 vCPUs (AMD EPYC).", "Our DFT code, r²SCAN DFPT Γ-point phonons, permittivity and Born charges with their ground state (64 atoms, 20 k-points, further k-points of its own for the field's response): 5.8 min on 16 vCPUs (AMD EPYC).", "pydefect, finite-size charge corrections, 23 runs: 2 to 4 s each on 4 vCPUs (AMD EPYC), summing to 67 s.", "Its runs, timed or not, include those on the perfect crystal, and any on an element, but not those behind its hull of competing phases."]}}